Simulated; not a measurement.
{"formula": "V12FeGe3", "space_group": "Pmmm", "property": "magnetocrystalline anisotropy and orbital moments", "method": {"name": "r²SCAN with spin–orbit coupling, in the projected form, by second variation, summed by tetrahedra", "program": "dft", "known_error": "On 20 ferromagnetic metals in our tests, given their measured structures and orders, it had the measured easy direction for 16 and the anisotropy constant within a factor of two for 10, but another order can reverse its sign. r²SCAN has no unique form for spins that can tilt. On 60 random magnets with small cells, in the DFT code but with smearing, older PAW data and coarser k-meshes, the spin–orbit part in its multicollinear form, which we trust less, differed from the projected form's by a median of 21%, and had the other sign for 6. In the projected form, second variation came within 10% of self-consistent runs for 56 of the 58 of those that had both."}, "notes": ["The anisotropy is for 0 K, and includes the dipolar energy. We haven't tested the orbital moments against measurements.", "An element's sites are numbered as they come in the structure.", "The remaining notes are on the crystal's structure and ground state.", "r²SCAN puts the magnetic metals Cr, Fe and Co too low in energy beside many of their compounds, so one that has been made can seem unstable, most of all where that element is among its competing phases.", "r²SCAN can give a metal moments that are too large, or that the real one lacks, and can choose the wrong order."], "values": {"anisotropy_constant_MJ_per_m3": 0.051, "anisotropy_energy_meV_per_magnetic_atom": 0.067, "easy_axis": "b", "hard_axis": "c", "direction_is_clear_of_the_k_point_error": true, "orbital_moments_μB": {"spins along b": {"V1": -0.006, "V2": -0.001, "V3": -0.002, "V4": -0.004, "V5": -0.004, "Fe": 0.031}, "spins along a": {"V1": -0.006, "V2": -0.003, "V3": -0.005, "V4": -0.002, "V5": -0.002, "Fe": 0.032}}}, "structure": {"cell": {"a": 4.707, "b": 4.708, "c": 9.436}, "sites": [["V", "2m", 0, 0.2555, 0], ["V", "2n", 0, 0.2462, 0.5], ["V", "2s", 0.5, 0, 0.1165], ["V", "2s", 0.5, 0, 0.3699], ["V", "4x", 0.2551, 0.5, 0.2454], ["Fe", "1f", 0.5, 0.5, 0], ["Ge", "1h", 0.5, 0.5, 0.5], ["Ge", "2q", 0, 0, 0.2503]], "relaxed_in": "r²SCAN", "starting_structure": "a calculated one from the Alexandria database"}, "ground_state": {"method": "r²SCAN", "program": "dft", "energy_above_hull_meV_per_atom": 7, "magnetic_order": "ferrimagnetic"}, "notes_on_the_results": {"notes": ["Spin–orbit coupling is added to the collinear state by second variation. In r²SCAN the spin moments within atomic spheres are V1 0.28, V2 0.05, V3 0.17, V4 0.09, V5 0.14, Fe −1.70 μB.", "The easiest direction is b. Spins along a cost 0.067 meV per magnetic atom more, and along c, the hardest, 0.070. The barrier between the first two is K = 0.051 MJ/m³, to within about 0.009 from the k-points and how they are summed.", "In meV per magnetic atom, the energy along a less that along b is made of +0.0394 from spin–orbit coupling in second variation with smearing, +0.0241 from removing the smearing and +0.0035 from the dipolar fields between the atoms (without a sample's shape). Half the change in each element's spin–orbit energy is V +0.0344, Fe +0.0084, Ge −0.0029. That splits what two elements cause together equally between them, and would add up to the first part if second order were exact. The shares leave out what removing the smearing adds, so they are at best a rough guide to which element causes the anisotropy.", "Orbital moments are means over a site's atoms, projected on orthogonalised (Löwdin) atomic orbitals, in second variation, and positive where parallel to the atom's spin.", "The dipolar part is summed over the spin density of the run without spin–orbit coupling. It leaves out each atom's field on itself, taking an atom to be all the points that lie nearest to it.", "In its projected form, r²SCAN sees the spin density only along the direction that is being tested, so a tilt of the spins away from that direction has no exchange field.", "The finest k-mesh has 1,728 points. The directions' energies are summed on it by tetrahedra, which have no smearing but converge more slowly with the k-mesh. The density, the spin and orbital moments and the elements' shares have a Gaussian smearing of 0.1 eV. The PAW data and the cutoff, of 561 eV, are the defaults of the DFT code."]}, "run_times": {"this_property": ["r²SCAN single point (16 atoms, 216 k-points, spin-polarised): 50 s on 8 vCPUs (Intel Xeon).", "NumPy and SciPy, dipolar sum over the spin density: 7 s on 8 vCPUs (Intel Xeon).", "r²SCAN single point with force-theorem magnetic anisotropy, continued from the converged state (16 atoms, 216 k-points, 1,728-point k-mesh for the non-self-consistent bands, spin-polarised): 7.8 min on 8 vCPUs (Intel Xeon).", "Together these used 70 vCPU-minutes."]}}